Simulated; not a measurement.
{"formula": "Ni6GaSn", "space_group": "P-6m2", "property": "magnetic moments under pressure", "method": {"name": "r²SCAN, from cells of slightly less and more volume with the shape and atoms relaxed, at 0 K", "program": "dft", "known_error": "In our tests of r²SCAN on three strongly magnetic metals, the net moment's fall with pressure was within 12% of the measured one in two of them, but three times too small in YFe₂, and in 29 crystals whose d ln m/d ln V was 1 or more, another meta-GGA found no magnetic order in half, and typically differed by a factor of two in the rest."}, "notes": ["The values leave out spin–orbit coupling."], "caution": "The crystal's structure or ground state is in some doubt; see the notes after the results.", "values": {"log_moment_slope_with_log_volume": 3.89, "hydrostatic_bulk_modulus_GPa": 190}, "structure": {"cell": {"a": 5.156, "c": 4.118}, "sites": [["Ni", "3j", 0.5081, 0.4919, 0], ["Ni", "3k", 0.8314, 0.1686, 0.5], ["Ga", "1a", 0, 0, 0], ["Sn", "1d", "1/3", "2/3", 0.5]], "relaxed_in": "r²SCAN", "starting_structure": "a calculated one from the Open Quantum Materials Database"}, "ground_state": {"method": "r²SCAN", "program": "dft", "energy_above_hull_meV_per_atom": 30, "magnetic_order": "antiferromagnetic"}, "notes_on_the_results": {"notes": ["With 2% less and more volume (steps of 0.02 in ln V), and the shape and atoms relaxed, in the same magnetic order, the pressure changes by +3.98 and −3.61 GPa, which is a bulk modulus of 190 GPa. Each 1% of volume changes a by 0.35% and c by 0.30%.", "The integral of the spin density's size, which is 0.24 μB per atom, changes by −7.84% when squeezed and by +7.72% when stretched, so d ln m/d ln V is 3.89.", "The remaining notes are on the crystal's structure and ground state.", "Another structure of this formula, one built by analogy with a form of Ni₆GaSi, in space group P4/mmm, lies 21 meV per atom below the crystal.", "Only some starts reach its moments, and DFT often gives such a metal moments that the real one lacks, so this one's may not be real."]}, "run_times": {"this_property": ["r²SCAN relaxation in a fixed cell, 6 runs (16 atoms, 448 k-points, spin-polarised): from 40 s to 1.9 min (both of those: 3 steps) on 16 vCPUs, summing to 7.8 min."]}}